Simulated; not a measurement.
{"formula": "GaAlAsP", "space_group": "R3m", "property": "surface energy and band edges", "of": {"face": "(0 0 0 1)", "terminations": ["Ga, with P at 0.76 Å beneath it as cut", "As, with Al at 0.85 Å beneath it as cut"]}, "method": {"name": "r²SCAN on a slab", "program": "dft"}, "notes": ["The cut breaks 7.4 Ga–As (2.45 Å) bonds per nm², for the two new faces together.", "The slab's two sides differ, so its energy and stress are their means, and any pair of numbers is in the order of the terminations.", "The slab is bare and stoichiometric. A learned potential (PET-OMat) chose its cut.", "The remaining notes are on the crystal's structure and ground state.", "The gap in r²SCAN is typically 20 to 30% too narrow, by our tests."], "caution": "Some of these results are doubtful; see the notes after them.", "values": {"mean_surface_energy_J_per_m2": null, "ionisation_energy_eV": null, "electron_affinity_eV": null}, "structure": {"cell": {"a": 3.937, "c": 19.294}, "sites": [["Ga", "3a", 0, 0, 0], ["Al", "3a", 0, 0, 0.4957], ["As", "3a", 0, 0, 0.8729], ["P", "3a", 0, 0, 0.3728]], "relaxed_in": "r²SCAN", "starting_structure": "a calculated one from the Alexandria database", "slab": {"atoms": 12, "thickness_A": 19.3, "surface_cell": {"a": 3.94, "b": 3.94, "gamma": 120.0}}}, "ground_state": {"method": "r²SCAN", "program": "dft", "energy_above_hull_meV_per_atom": 32, "magnetic_order": "none"}, "notes_on_the_results": {"notes": ["As cut, the slab has an electric field inside, from a polar cut or from charge that passes between its sides, and it wasn't relaxed. Another termination of this face needn't have one. Such a field tilts a slab's levels, and makes its energy depend on its thickness. So its figures are unreliable, and none is given as a value."], "on_the_method": {"known_error": "None applies, since it gives no value."}}, "run_times": {"this_property": ["The learned potential PET-OMat, first guess at the structure, which DFT may not use (4 atoms): 8 s on 4 vCPUs (AMD EPYC).", "The learned potential PET-OMat, screening and relaxations of candidate slabs, 4 runs (at most 128 atoms): from 29 s (1 face) to 4.0 min (12 faces) on 16 vCPUs (AMD EPYC), summing to 5.8 min.", "r²SCAN relaxation in a fixed cell (28 atoms, 9 k-points, cell with vacuum, 4 steps): 18 s on 16 vCPUs (AMD EPYC).", "r²SCAN relaxation in a fixed cell (28 atoms, 10 k-points, cell with vacuum, 5 steps): 2.4 min on 4 vCPUs (Intel Xeon Platinum 8259CL).", "r²SCAN single point, 5 runs: from 5 s (4 atoms, 156 k-points) to 64 s (28 atoms, 9 k-points, cell with vacuum) on 4 vCPUs, summing to 2.8 min.", "r²SCAN relaxation in a fixed cell, 2 runs (40 atoms, cell with vacuum, 5 steps): 29 s (9 k-points) and 31 s (10 k-points) on 16 vCPUs (AMD EPYC).", "r²SCAN single point, 5 runs (cell with vacuum): from 15 s (40 atoms, 9 k-points) to 60 s (32 atoms, 98 k-points) on 16 vCPUs (AMD EPYC), summing to 2.4 min.", "r²SCAN single point, 7 runs: from 8 s (4 atoms, 144 k-points) to 39 s (4 atoms, 2,156 k-points) on 4 vCPUs (AMD EPYC), summing to 2.5 min.", "r²SCAN single point with band energies, 2 runs (40 atoms, cell with vacuum): 40 s (12 k-points, bands at 21 k-points) and 41 s (9 k-points, bands at 20 k-points) on 16 vCPUs (AMD EPYC).", "r²SCAN single point with band energies (4 atoms, 108 k-points, bands at 1 k-point): 6 s on 4 vCPUs (AMD EPYC).", "HSE06 single point (4 atoms, 108 k-points): 6 s on 16 vCPUs (AMD EPYC).", "HSE06 single point, 2 runs (28 atoms, cell with vacuum): 22 s (4 k-points) and 70 s (8 k-points) on 16 vCPUs (AMD EPYC).", "Together these used 3.9 vCPU-hours.", "These runs were for 4 cuts of its faces together."]}}